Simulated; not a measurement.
{"material": "amorphous Si₄₃Te₃₂S₂₅", "family": "selector and phase-change alloys", "design": {"base": "Si", "second": "S", "second_percent": 25, "third": "Te", "third_percent": 32, "fourth": null, "fourth_percent": 0}, "nominal_atomic_percent": {"S": 25.0, "Si": 43.0, "Te": 32.0}, "method": "One cell of this glass, which learned potentials quenched from the melt and DFT then relaxed. One cell's values scatter about the glass's. The melts were cooled under a load, which was chosen to bring six trial glasses near their measured densities. So fast a quench leaves more disorder than a real glass has, and the composition may really crystallise or unmix. VASP then calculated the cells in r²SCAN+rVV10 at one k-point, without spin. A cell counts as relaxed if no force is over 0.15 eV/Å. A learned potential proposes how the ions follow a strain or a field, and directions in which it slides are pinned. That can leave one cell's modulus a fifth too high. The moduli are Voigt's averages, an upper bound. Neighbours are counted within 0.4 Å of the sum of their covalent radii but not across four-membered rings, and their means are over the atoms. The mean bond length averages each kind of bond's median. The formation energy is from the elements' crystals and molecules, whose runs had their own cutoff and k-meshes, with no correction. The electrons' responses are plain r²SCAN's. The spectrum is of independent electrons on a finer mesh, with the empty bands raised by HSE06's shift. Tauc's line is fitted where α is 100,000 to 400,000 per cm. The index is at 1550 nm, from that spectrum alone. The index leaves out the defects' absorption, below the Tauc gap or under 0.25 eV in r²SCAN. A nearly gapless cell's index can be a fifth from the others'.", "check_against_measurements": {"summary": "Against measurements on chalcogenide films and glasses, this method's mean error, and its root-mean-square error in a change, were: density 3% low and 4% (32 cases, and 1 with no value); Young's modulus 14% low and 20% (32 cases); index 7% high and 11% (18 cases); dielectric constant κ 4% high and 24% (8 cases, and 2 with no value); Tauc gap 22% low and 29% (27 cases). Over amorphous materials of all sorts, they were 1% high and 2% for 50 bond lengths, and 1% high and 13% for 53 coordination numbers. Between like materials the Tauc gap did no better than predicting no change. There were too few cases to judge dielectric constant κ. No formation energy or thermal conductivity was compared.", "properties": {"density": {"bar": "met", "least_change_taken_as_resolved": "10%"}, "Young's modulus": {"bar": "missed, with an error in a change of 20%, against a bar of 13% and 44% for predicting no change", "least_change_taken_as_resolved": "22%"}, "refractive index": {"bar": "missed, with an error in a change of 11%, against a bar of 3.5% and 22% for predicting no change", "least_change_taken_as_resolved": "13%"}, "mean bond length": {"bar": "missed, with an error in a change of 2.7% among films, against a bar of 2% and 22% for predicting no change", "least_change_taken_as_resolved": "4%"}, "mean coordination number": {"bar": "missed, with an error in a change of 13% (15% among films), against a bar of 10% and 69% for predicting no change", "least_change_taken_as_resolved": "17%"}}, "failed": {"Tauc gap, between like materials": "an error in a change of 29%, against a bar of 9% and 24% for predicting no change"}}, "atoms_in_the_cell": {"S": 25, "Si": 43, "Te": 32}, "density_g_per_cm3": 3.259, "youngs_modulus_gpa": 23.686, "mean_coordination": 2.84, "mean_bond_length_angstrom": 2.362, "formation_energy_ev_per_atom": -0.197, "static_dielectric_constant": 7.78, "refractive_index": 2.475, "tauc_gap_ev": 1.877, "bulk_modulus_gpa": 17.133, "shear_modulus_gpa": 9.328, "electronic_dielectric_constant": 6.094, "hse06_gap_between_levels_at_gamma_ev": 0.961, "failures": [], "structure_from_the_learned_potential": {"cubic_cell_side_angstrom": 14.576, "positions_angstrom": {"S": [[2.001, 2.394, 12.553], [5.152, 6.475, 2.607], [8.962, 4.103, 7.135], [3.498, 7.555, 5.998], [4.994, 5.567, 10.333], [1.64, 5.825, 11.331], [6.839, 4.828, 0.358], [1.693, 5.274, 7.679], [14.573, 8.385, 6.138], [0.137, 3.025, 9.682], [3.595, 2.652, 9.236], [1.587, 1.772, 6.806], [8.783, 14.378, 12.618], [5.217, 14.4, 9.34], [5.101, 4.729, 6.671], [9.643, 12.918, 3.989], [8.145, 1.803, 0.836], [13.644, 10.425, 9.05], [7.44, 6.965, 12.43], [3.493, 3.998, 0.625], [6.626, 9.497, 1.124], [6.041, 11.588, 4.242], [3.546, 13.83, 12.386], [7.671, 13.023, 1.011], [11.37, 9.226, 7.065]], "Si": [[3.721, 14.294, 4.2], [2.486, 12.262, 13.412], [3.641, 5.596, 12.019], [11.6, 9.697, 9.154], [8.948, 14.514, 0.183], [11.445, 7.697, 10.401], [8.613, 8.749, 0.737], [8.435, 5.307, 11.522], [2.629, 11.128, 2.477], [8.932, 8.419, 12.975], [11.083, 3.685, 7.369], [3.701, 3.538, 13.112], [3.148, 5.434, 6.126], [4.905, 3.243, 5.096], [11.614, 3.315, 11.457], [3.817, 13.164, 10.299], [7.224, 10.261, 3.045], [7.022, 5.415, 2.414], [6.468, 4.149, 10.857], [10.173, 1.648, 4.851], [8.812, 11.813, 2.362], [1.949, 8.906, 5.318], [6.964, 3.471, 3.842], [9.738, 6.191, 9.824], [4.875, 5.652, 0.66], [3.909, 11.909, 4.261], [7.351, 9.229, 9.334], [1.787, 3.209, 8.272], [3.481, 0.793, 8.149], [10.915, 14.12, 12.57], [7.197, 1.375, 2.72], [8.474, 0.149, 4.285], [8.748, 7.086, 2.451], [8.983, 3.661, 5.042], [11.464, 4.629, 9.469], [0.818, 12.628, 2.366], [10.174, 11.199, 10.291], [0.787, 3.858, 11.553], [10.926, 4.519, 3.967], [13.38, 10.005, 6.947], [4.459, 10.953, 10.799], [8.341, 10.042, 11.315], [4.584, 1.015, 6.001]], "Te": [[4.05, 7.443, 13.692], [5.819, 2.337, 12.394], [1.279, 0.173, 3.673], [7.029, 0.208, 6.385], [11.397, 1.208, 7.012], [1.92, 8.741, 2.785], [11.44, 14.407, 0.435], [13.54, 12.299, 5.933], [2.781, 11.054, 6.324], [12.079, 0.884, 10.812], [13.363, 4.165, 13.033], [1.794, 13.654, 8.94], [13.245, 11.628, 3.292], [9.359, 13.016, 8.783], [8.239, 8.492, 4.511], [6.506, 11.536, 12.226], [12.41, 5.213, 5.87], [11.396, 7.856, 12.928], [0.25, 12.912, 14.462], [2.733, 4.066, 4.067], [9.652, 3.679, 12.997], [4.829, 8.977, 9.315], [4.159, 11.642, 0.593], [7.39, 11.268, 7.822], [10.497, 10.405, 1.176], [2.208, 10.326, 11.824], [4.825, 0.737, 2.16], [11.676, 2.335, 2.951], [8.128, 7.12, 8.121], [11.096, 6.27, 2.158], [13.327, 6.32, 9.463], [11.816, 11.83, 12.08]]}}, "structure_relaxed_by_dft": {"cubic_cell_side_angstrom": 14.587, "positions_angstrom": {"S": [[2.008, 2.392, 12.417], [5.154, 6.478, 2.58], [8.989, 4.065, 7.14], [3.511, 7.591, 5.996], [4.975, 5.632, 10.336], [1.628, 5.854, 11.272], [6.821, 4.745, 0.394], [1.728, 5.286, 7.665], [0.001, 8.379, 6.2], [0.123, 3.049, 9.605], [3.617, 2.696, 9.191], [1.582, 1.776, 6.751], [8.83, 14.342, 12.667], [5.29, 14.463, 9.422], [5.139, 4.766, 6.656], [9.696, 12.942, 3.927], [8.132, 1.771, 0.845], [13.605, 10.436, 9.055], [7.462, 6.855, 12.439], [3.46, 3.967, 0.578], [6.598, 9.544, 1.122], [6.028, 11.674, 4.2], [3.611, 13.845, 12.434], [7.655, 13.003, 1.039], [11.348, 9.24, 7.055]], "Si": [[3.727, 14.304, 4.231], [2.491, 12.295, 13.418], [3.597, 5.63, 12.01], [11.563, 9.716, 9.146], [8.944, 14.484, 0.223], [11.426, 7.719, 10.379], [8.544, 8.707, 0.744], [8.549, 5.299, 11.473], [2.603, 11.152, 2.506], [8.907, 8.376, 12.998], [11.116, 3.668, 7.359], [3.629, 3.566, 13.079], [3.186, 5.47, 6.12], [4.942, 3.241, 5.127], [11.661, 3.296, 11.421], [3.863, 13.206, 10.337], [7.175, 10.261, 3.068], [7.006, 5.368, 2.442], [6.428, 4.333, 11.079], [10.185, 1.607, 4.829], [8.784, 11.784, 2.388], [1.926, 8.912, 5.353], [6.987, 3.444, 3.876], [9.784, 6.192, 9.746], [4.882, 5.608, 0.661], [3.892, 11.926, 4.286], [7.373, 9.271, 9.334], [1.807, 3.204, 8.198], [3.625, 0.802, 8.172], [10.955, 14.092, 12.645], [7.213, 1.359, 2.744], [8.487, 0.112, 4.287], [8.687, 7.047, 2.45], [9.011, 3.62, 5.054], [11.507, 4.619, 9.447], [0.832, 12.675, 2.358], [10.162, 11.187, 10.354], [0.776, 3.876, 11.461], [10.91, 4.557, 3.989], [13.362, 10.004, 6.954], [4.484, 10.996, 10.81], [8.337, 10.016, 11.357], [4.624, 1.011, 6.003]], "Te": [[4.098, 7.429, 13.69], [5.821, 2.404, 12.443], [1.294, 0.195, 3.667], [7.068, 0.2, 6.393], [11.442, 1.194, 6.974], [1.862, 8.776, 2.816], [11.437, 14.37, 0.511], [13.475, 12.3, 5.929], [2.754, 11.075, 6.339], [12.131, 0.841, 10.883], [13.399, 4.202, 12.984], [1.876, 13.729, 8.919], [13.246, 11.716, 3.261], [9.309, 13.066, 8.967], [8.16, 8.458, 4.513], [6.512, 11.473, 12.305], [12.385, 5.272, 5.883], [11.366, 7.783, 12.92], [0.266, 12.938, 14.461], [2.794, 4.08, 4.062], [9.673, 3.613, 12.941], [4.854, 9.012, 9.345], [4.116, 11.638, 0.61], [7.541, 11.262, 7.751], [10.456, 10.334, 1.201], [2.201, 10.378, 11.815], [4.831, 0.731, 2.185], [11.631, 2.39, 2.912], [8.096, 7.129, 8.123], [11.079, 6.363, 2.243], [13.324, 6.362, 9.453], [11.849, 11.804, 12.112]]}}, "run_times": ["melt and quench on a learned NEP in LAMMPS, and an anneal on PET-MAD-S 1.6, 6 runs (100 atoms): 1,128 to 1,190 s each on 4 vCPUs (AMD EPYC).", "r²SCAN+rVV10 relaxation in VASP, 6 runs (100 atoms): 610 to 2,822 s each on 16 vCPUs (AMD EPYC, Intel Xeon).", "r²SCAN response to a field in VASP, 4 runs (100 atoms): 1,530 to 2,798 s each on 16 vCPUs (AMD EPYC, Intel Xeon).", "r²SCAN+rVV10 force constants in VASP, 4 runs (100 atoms): 706 to 1,158 s each on 16 vCPUs (AMD EPYC, Intel Xeon).", "r²SCAN+rVV10 elastic constants in VASP, with no result: 1,717 s on 16 vCPUs (AMD EPYC).", "HSE06 levels in VASP, 4 runs (100 atoms): 115 to 168 s each on 16 vCPUs (AMD EPYC).", "r²SCAN optical spectrum in VASP, 4 runs (100 atoms): 354 to 994 s each on 16 vCPUs (AMD EPYC, Intel Xeon).", "r²SCAN+rVV10 elastic constants in VASP, 5 runs (100 atoms): 1,008 to 4,861 s each on 16 vCPUs (AMD EPYC, Intel Xeon)."]}